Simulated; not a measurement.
{"material": "amorphous Si₁O₁.₄₅N₀.₃₆ on Si", "family": "amorphous insulators on silicon, germanium and other cubic channels", "design": {"channel": "Si", "host": "Si", "guest": null, "share": 0.3, "nitrogen": 0.2}, "what": "one periodic stack of amorphous Si₁O₁.₄₅N₀.₃₆ and Si(001), with two interfaces", "formula": "N20O80Si135", "method": "A stack is periodic, with two abrupt interfaces on Si(001), and has no native oxide, interlayer, hydrogen or fixed charge. The insulator has just enough extra anions to take the electrons of the faces' cut bonds. The insulator was melted and quenched between the faces by the learned potential PET-MAD, with every mass set to 25 u, under restraints that keep the channel whole, its back bonds free of anions, the anions apart and the film unpolarised. Then r²SCAN relaxed it for up to about eight steps at one k-point, with the channel's inner planes held, and lined up the two sides by the potentials at their atoms. The insulator's edges are medians over 6 cells of the glass alone, which PET-MAD quenched and r²SCAN relaxed. They are from PBE0 with 1/ε∞ of exact exchange, in one snapshot of PET-MAD's zero-point and 300 K vibrations. The channel's edges are HSE06's at r²SCAN's lattice, with the valence edge raised as spin–orbit coupling raises r²SCAN's. The code is our DFT code, but for the channel's lattice and spin–orbit shift and the glass's ε∞, which are VASP's.", "check_against_measurements": {"summary": "This method failed its check, against internal photoemission from one group on 12 channels and photoemission from seven groups on silicon. Between channels, a change in the insulator's conduction edge over the channel's valence edge was 0.68 eV off (root mean square), where 0.5 was allowed and predicting no change gives 0.70. A change of insulator was 0.69 eV off for electrons, against 0.64, and 0.87 for holes, against 0.92. Without silica, both were about twice as far off as predicting no change. Against internal photoemission, the conduction edges of insulators other than silica lay 0.5 eV too low on silicon, on average, and 0.5 eV too high on germanium. Barriers for holes were 0.7 eV too high on average, and Al₂O₃'s and HfO₂'s on silicon 0.9 to 2.3 eV too high. Nine of the alloy channels weren't compared, SiGe among them. The channel's gap, which the barrier for electrons subtracts, is unchecked, as are the density, the permittivity and the bonds.", "properties": {}}, "caveats": ["The potential feels no long-range field, and it sets where the ions near the interface end up, and so the interface's dipole. Melting eight pairs again in r²SCAN moved their mean barriers by up to 0.7 eV, and the standard errors leave that out.", "A stack has a gap if r²SCAN gives it over 0.3 eV at its one k-point. The others are averaged in, and the mean is unsound if they are the majority.", "By our own rule, a cell is partly crystallised if its cations' strongest Bragg peak is over half a perfect crystal's. Glassy ones have 0.15 to 0.4 of it, and some lie between.", "The hybrid's gaps of these glasses can miss those of real films by about 2 eV either way. Silica's is 9.9 eV against a measured 8.9 (Afanas'ev and Stesmans, 2000)."], "against_photoemission": "This very pair wasn't compared. In the check's SiO₂ on Si, the insulator's conduction edge over the channel's valence edge is 0.11 eV below the median of 3 series of measurements (whose values span 0.2 eV), and the barrier for holes is 1.13 eV above the median of 5 series of measurements (whose values span 0.5 eV). Nitrogen moves the valence edge, and this design may miss by another amount.", "this_stack": {"electron_barrier_ev": null, "hole_barrier_ev": null, "r2scan_gap_at_one_k_point_ev": 0.28}, "mean_of_all_stacks": {"electron_barrier_ev": null, "hole_barrier_ev": null, "percent_with_a_gap": 30.0}, "partly_crystallised": false, "strongest_bragg_peak_of_the_cations": 0.211, "mean_atom_of_the_channel_faces": {"bonds_to_insulator_anions": 1.812, "bonds_to_insulator_cations": 0.062, "bonds_along_the_face": 0.125, "share_with_under_four_bonds": 0.062}, "largest_force_left_ev_angstrom": 0.114, "quench_ps": 13.8, "structure_from_learned_potential": {"lattice_angstrom": [[10.88, 0.0, 0.0], [0.0, 10.88, 0.0], [0.0, 0.0, 32.976]], "sites_fractional": [["Si", 0.0418, 0.0662, 0.4142], ["Si", 0.2071, 0.228, 0.414], ["Si", 0.0353, 0.5354, 0.4028], ["Si", 0.2463, 0.7405, 0.4061], ["Si", 0.5204, 0.0274, 0.4154], ["Si", 0.7163, 0.2505, 0.4196], ["Si", 0.5085, 0.5382, 0.4119], ["Si", 0.7392, 0.7163, 0.4143], ["Si", 0.1308, 0.3754, 0.3682], ["Si", 0.3699, 0.1298, 0.3751], ["Si", 0.1237, 0.8919, 0.3747], ["Si", 0.3782, 0.6295, 0.3636], ["Si", 0.6184, 0.3852, 0.3747], ["Si", 0.8761, 0.147, 0.3762], ["Si", 0.6378, 0.8808, 0.377], ["Si", 0.8735, 0.6274, 0.3658], ["Si", 0.9986, 0.2549, 0.3296], ["Si", 0.2529, 0.0038, 0.3311], ["Si", 0.0024, 0.7618, 0.3303], ["Si", 0.253, 0.4993, 0.3271], ["Si", 0.4967, 0.2539, 0.3324], ["Si", 0.7571, 0.0077, 0.3332], ["Si", 0.5112, 0.7613, 0.3304], ["Si", 0.7473, 0.4966, 0.3293], ["Si", 0.125, 0.125, 0.2887], ["Si", 0.375, 0.375, 0.2887], ["Si", 0.125, 0.625, 0.2887], ["Si", 0.375, 0.875, 0.2887], ["Si", 0.625, 0.125, 0.2887], ["Si", 0.875, 0.375, 0.2887], ["Si", 0.625, 0.625, 0.2887], ["Si", 0.875, 0.875, 0.2887], ["Si", 0.0, 0.0, 0.2474], ["Si", 0.25, 0.25, 0.2474], ["Si", 0.0, 0.5, 0.2474], ["Si", 0.25, 0.75, 0.2474], ["Si", 0.5, 0.0, 0.2474], ["Si", 0.75, 0.25, 0.2474], ["Si", 0.5, 0.5, 0.2474], ["Si", 0.75, 0.75, 0.2474], ["Si", 0.125, 0.375, 0.2062], ["Si", 0.375, 0.125, 0.2062], ["Si", 0.125, 0.875, 0.2062], ["Si", 0.375, 0.625, 0.2062], ["Si", 0.625, 0.375, 0.2062], ["Si", 0.875, 0.125, 0.2062], ["Si", 0.625, 0.875, 0.2062], ["Si", 0.875, 0.625, 0.2062], ["Si", 0.0, 0.25, 0.165], ["Si", 0.25, 0.0, 0.165], ["Si", 0.0, 0.75, 0.165], ["Si", 0.25, 0.5, 0.165], ["Si", 0.5, 0.25, 0.165], ["Si", 0.75, 0.0, 0.165], ["Si", 0.5, 0.75, 0.165], ["Si", 0.75, 0.5, 0.165], ["Si", 0.125, 0.125, 0.1237], ["Si", 0.375, 0.375, 0.1237], ["Si", 0.125, 0.625, 0.1237], ["Si", 0.375, 0.875, 0.1237], ["Si", 0.625, 0.125, 0.1237], ["Si", 0.875, 0.375, 0.1237], ["Si", 0.625, 0.625, 0.1237], ["Si", 0.875, 0.875, 0.1237], ["Si", 0.011, 0.9924, 0.0805], ["Si", 0.2473, 0.2449, 0.0822], ["Si", 0.0091, 0.4939, 0.0809], ["Si", 0.2483, 0.75, 0.0798], ["Si", 0.5066, 0.9975, 0.0825], ["Si", 0.7448, 0.2524, 0.0838], ["Si", 0.5003, 0.501, 0.0823], ["Si", 0.7554, 0.7425, 0.084], ["Si", 0.1219, 0.3546, 0.036], ["Si", 0.3794, 0.123, 0.0434], ["Si", 0.1395, 0.8778, 0.0322], ["Si", 0.3683, 0.6137, 0.0395], ["Si", 0.6272, 0.3791, 0.0414], ["Si", 0.8702, 0.1209, 0.0465], ["Si", 0.6317, 0.864, 0.0426], ["Si", 0.8848, 0.6267, 0.0423], ["Si", 0.9596, 0.2411, 0.9974], ["Si", 0.3076, 0.9918, 0.9909], ["Si", 0.9915, 0.7573, 0.996], ["Si", 0.2805, 0.4514, 0.9975], ["Si", 0.4939, 0.2559, 0.0037], ["Si", 0.795, 0.96, 0.0096], ["Si", 0.4844, 0.7592, 0.0041], ["Si", 0.7805, 0.479, 0.0026], ["O", 0.6766, 0.7245, 0.7759], ["O", 0.2321, 0.0424, 0.6944], ["O", 0.7056, 0.3067, 0.4659], ["N", 0.3367, 0.0538, 0.9412], ["O", 0.271, 0.9633, 0.4984], ["O", 0.7569, 0.3026, 0.8936], ["O", 0.6729, 0.1702, 0.8313], ["O", 0.746, 0.5613, 0.9627], ["O", 0.877, 0.0489, 0.8136], ["N", 0.0289, 0.6346, 0.5093], ["O", 0.5324, 0.1678, 0.8945], ["Si", 0.4035, 0.072, 0.5862], ["Si", 0.4534, 0.3067, 0.6293], ["N", 0.3444, 0.4216, 0.6214], ["N", 0.8185, 0.6973, 0.6459], ["Si", 0.741, 0.8469, 0.7581], ["O", 0.0455, 0.0101, 0.7522], ["Si", 0.0685, 0.3043, 0.7105], ["O", 0.8405, 0.6757, 0.8274], ["Si", 0.7984, 0.3522, 0.5027], ["N", 0.5625, 0.1531, 0.975], ["O", 0.8454, 0.519, 0.8831], ["O", 0.0286, 0.5329, 0.7777], ["Si", 0.3083, 0.6883, 0.8388], ["O", 0.9496, 0.4763, 0.5661], ["Si", 0.5043, 0.0842, 0.9347], ["O", 0.8388, 0.7003, 0.4517], ["Si", 0.9077, 0.5041, 0.7501], ["Si", 0.0091, 0.7688, 0.5364], ["O", 0.0534, 0.562, 0.8557], ["O", 0.6122, 0.573, 0.8274], ["O", 0.3171, 0.3708, 0.5409], ["Si", 0.729, 0.6126, 0.8022], ["Si", 0.8053, 0.9258, 0.5344], ["O", 0.3729, 0.7917, 0.8096], ["O", 0.4959, 0.7601, 0.5035], ["O", 0.972, 0.2944, 0.8592], ["O", 0.1435, 0.1423, 0.8173], ["O", 0.2127, 0.4838, 0.9531], ["O", 0.1696, 0.3754, 0.8264], ["Si", 0.9718, 0.9533, 0.7912], ["Si", 0.3105, 0.4801, 0.5745], ["O", 0.5819, 0.365, 0.6438], ["O", 0.9156, 0.2691, 0.4897], ["O", 0.8095, 0.5006, 0.4979], ["N", 0.4693, 0.9964, 0.5451], ["O", 0.3786, 0.5196, 0.697], ["O", 0.4819, 0.0077, 0.4623], ["N", 0.0934, 0.963, 0.9119], ["O", 0.8873, 0.82, 0.5129], ["O", 0.138, 0.6375, 0.416], ["Si", 0.3975, 0.0468, 0.5005], ["N", 0.9115, 0.8958, 0.98], ["O", 0.6714, 0.9064, 0.5176], ["O", 0.9514, 0.3769, 0.7293], ["Si", 0.6286, 0.2542, 0.8702], ["Si", 0.9248, 0.6333, 0.8642], ["O", 0.4024, 0.5979, 0.5675], ["N", 0.626, 0.5904, 0.685], ["Si", 0.4956, 0.6621, 0.5994], ["Si", 0.7282, 0.0357, 0.8195], ["O", 0.2179, 0.7571, 0.872], ["N", 0.3575, 0.7819, 0.4367], ["Si", 0.1151, 0.2538, 0.8494], ["O", 0.9988, 0.2123, 0.6792], ["Si", 0.2302, 0.2861, 0.508], ["Si", 0.959, 0.9979, 0.9404], ["O", 0.8322, 0.9911, 0.9136], ["O", 0.7885, 0.4922, 0.7802], ["Si", 0.9635, 0.9908, 0.5766], ["Si", 0.8622, 0.3794, 0.5883], ["Si", 0.5418, 0.86, 0.5371], ["O", 0.2334, 0.6043, 0.8066], ["O", 0.3592, 0.1871, 0.5037], ["O", 0.3914, 0.358, 0.985], ["O", 0.8655, 0.6109, 0.7192], ["O", 0.5839, 0.9566, 0.9257], ["Si", 0.5311, 0.5192, 0.8632], ["Si", 0.0369, 0.1863, 0.6329], ["Si", 0.6545, 0.6469, 0.9362], ["Si", 0.7582, 0.6816, 0.6912], ["N", 0.0237, 0.6518, 0.9601], ["O", 0.2615, 0.0629, 0.5724], ["Si", 0.2097, 0.005, 0.819], ["Si", 0.4649, 0.6461, 0.6911], ["N", 0.1224, 0.1578, 0.5188], ["Si", 0.3632, 0.8382, 0.7623], ["Si", 0.2956, 0.1304, 0.6602], ["O", 0.6114, 0.5695, 0.6022], ["Si", 0.7075, 0.911, 0.9026], ["N", 0.8331, 0.902, 0.586], ["O", 0.98, 0.1393, 0.9592], ["O", 0.392, 0.8674, 0.9896], ["N", 0.5982, 0.6619, 0.4286], ["Si", 0.8679, 0.7671, 0.6083], ["O", 0.9675, 0.494, 0.4439], ["Si", 0.6582, 0.4937, 0.6415], ["Si", 0.4643, 0.6984, 0.4604], ["O", 0.548, 0.7, 0.9648], ["Si", 0.071, 0.5198, 0.9467], ["O", 0.1644, 0.4005, 0.6888], ["O", 0.6287, 0.1309, 0.4187], ["O", 0.8644, 0.3573, 0.9888], ["O", 0.997, 0.4076, 0.9261], ["Si", 0.121, 0.5125, 0.815], ["N", 0.0846, 0.9071, 0.8255], ["O", 0.7924, 0.4373, 0.6274], ["N", 0.2805, 0.9801, 0.7714], ["O", 0.9807, 0.7148, 0.5822], ["O", 0.4671, 0.2081, 0.5924], ["N", 0.0803, 0.9084, 0.5502], ["O", 0.9559, 0.2717, 0.6034], ["O", 0.7206, 0.7634, 0.9132], ["O", 0.6789, 0.9727, 0.7768], ["Si", 0.0715, 0.5068, 0.5397], ["Si", 0.3071, 0.4085, 0.6728], ["Si", 0.91, 0.591, 0.4768], ["O", 0.731, 0.8203, 0.7102], ["O", 0.4314, 0.5459, 0.4558], ["O", 0.4385, 0.6923, 0.6439], ["O", 0.1149, 0.3952, 0.5118], ["N", 0.4194, 0.7578, 0.7257], ["O", 0.4001, 0.592, 0.8612], ["O", 0.2862, 0.0059, 0.8616], ["O", 0.1764, 0.5452, 0.5719], ["O", 0.971, 0.7621, 0.8843], ["Si", 0.9774, 0.1394, 0.5013], ["O", 0.8852, 0.8492, 0.7715], ["Si", 0.2252, 0.0614, 0.9042], ["O", 0.3847, 0.0362, 0.6344], ["O", 0.5488, 0.7888, 0.5797], ["Si", 0.1782, 0.0673, 0.7391], ["O", 0.1848, 0.1924, 0.6326], ["O", 0.7708, 0.33, 0.5511], ["Si", 0.1825, 0.0179, 0.5339], ["O", 0.6935, 0.9345, 0.8542], ["O", 0.5421, 0.3711, 0.858], ["O", 0.2298, 0.2983, 0.4562], ["O", 0.9838, 0.0515, 0.46], ["Si", 0.8886, 0.3761, 0.8907], ["O", 0.5886, 0.5527, 0.9063], ["N", 0.8874, 0.0621, 0.5359], ["O", 0.0065, 0.0475, 0.6186], ["N", 0.3777, 0.259, 0.6737], ["O", 0.1539, 0.2175, 0.74], ["Si", 0.0925, 0.8443, 0.874], ["O", 0.1779, 0.2018, 0.8915]]}, "structure_after_r2scan": {"lattice_angstrom": [[10.88, 0.0, 0.0], [0.0, 10.88, 0.0], [0.0, 0.0, 32.976]], "sites_fractional": [["Si", 0.0403, 0.0675, 0.4143], ["Si", 0.205, 0.2266, 0.4147], ["Si", 0.0311, 0.533, 0.4027], ["Si", 0.2378, 0.7422, 0.4073], ["Si", 0.5191, 0.0274, 0.4155], ["Si", 0.7138, 0.2496, 0.4203], ["Si", 0.5102, 0.5325, 0.4136], ["Si", 0.7372, 0.716, 0.4146], ["Si", 0.1286, 0.3729, 0.3687], ["Si", 0.3682, 0.1293, 0.3759], ["Si", 0.1189, 0.8929, 0.3733], ["Si", 0.3859, 0.6224, 0.3641], ["Si", 0.6179, 0.3825, 0.3741], ["Si", 0.8742, 0.1445, 0.3755], ["Si", 0.6355, 0.8804, 0.3775], ["Si", 0.8706, 0.6272, 0.3661], ["Si", 0.9973, 0.2535, 0.3293], ["Si", 0.2531, 0.0036, 0.331], ["Si", 0.0007, 0.7588, 0.3303], ["Si", 0.2507, 0.4995, 0.3283], ["Si", 0.495, 0.2513, 0.3325], ["Si", 0.7548, 0.0059, 0.3333], ["Si", 0.5106, 0.7612, 0.3306], ["Si", 0.7468, 0.4963, 0.3293], ["Si", 0.125, 0.125, 0.2887], ["Si", 0.375, 0.375, 0.2887], ["Si", 0.125, 0.625, 0.2887], ["Si", 0.375, 0.875, 0.2887], ["Si", 0.625, 0.125, 0.2887], ["Si", 0.875, 0.375, 0.2887], ["Si", 0.625, 0.625, 0.2887], ["Si", 0.875, 0.875, 0.2887], ["Si", 0.0, 0.0, 0.2474], ["Si", 0.25, 0.25, 0.2474], ["Si", 0.0, 0.5, 0.2474], ["Si", 0.25, 0.75, 0.2474], ["Si", 0.5, 0.0, 0.2474], ["Si", 0.75, 0.25, 0.2474], ["Si", 0.5, 0.5, 0.2474], ["Si", 0.75, 0.75, 0.2474], ["Si", 0.125, 0.375, 0.2062], ["Si", 0.375, 0.125, 0.2062], ["Si", 0.125, 0.875, 0.2062], ["Si", 0.375, 0.625, 0.2062], ["Si", 0.625, 0.375, 0.2062], ["Si", 0.875, 0.125, 0.2062], ["Si", 0.625, 0.875, 0.2062], ["Si", 0.875, 0.625, 0.2062], ["Si", 0.0, 0.25, 0.165], ["Si", 0.25, 0.0, 0.165], ["Si", 0.0, 0.75, 0.165], ["Si", 0.25, 0.5, 0.165], ["Si", 0.5, 0.25, 0.165], ["Si", 0.75, 0.0, 0.165], ["Si", 0.5, 0.75, 0.165], ["Si", 0.75, 0.5, 0.165], ["Si", 0.125, 0.125, 0.1237], ["Si", 0.375, 0.375, 0.1237], ["Si", 0.125, 0.625, 0.1237], ["Si", 0.375, 0.875, 0.1237], ["Si", 0.625, 0.125, 0.1237], ["Si", 0.875, 0.375, 0.1237], ["Si", 0.625, 0.625, 0.1237], ["Si", 0.875, 0.875, 0.1237], ["Si", 0.0118, 0.9904, 0.0806], ["Si", 0.2481, 0.2429, 0.0824], ["Si", 0.0092, 0.4936, 0.081], ["Si", 0.2505, 0.7488, 0.0798], ["Si", 0.5071, 0.9963, 0.0826], ["Si", 0.7463, 0.2516, 0.0841], ["Si", 0.5019, 0.4996, 0.0827], ["Si", 0.7562, 0.7412, 0.0841], ["Si", 0.1234, 0.355, 0.0363], ["Si", 0.3796, 0.1218, 0.0436], ["Si", 0.1408, 0.8775, 0.0322], ["Si", 0.371, 0.6124, 0.0398], ["Si", 0.6292, 0.3783, 0.0418], ["Si", 0.8719, 0.121, 0.0467], ["Si", 0.6314, 0.8619, 0.0421], ["Si", 0.8854, 0.6255, 0.0424], ["Si", 0.9632, 0.2414, 0.9981], ["Si", 0.3097, 0.9882, 0.9915], ["Si", 0.9933, 0.7551, 0.9967], ["Si", 0.2833, 0.4505, 0.9983], ["Si", 0.4952, 0.2543, 0.0053], ["Si", 0.7968, 0.9586, 0.0101], ["Si", 0.4862, 0.7546, 0.003], ["Si", 0.7815, 0.4773, 0.0031], ["O", 0.6749, 0.72, 0.7764], ["O", 0.2309, 0.0355, 0.6942], ["O", 0.7009, 0.3097, 0.4659], ["N", 0.3392, 0.0504, 0.942], ["O", 0.2641, 0.9605, 0.498], ["O", 0.7628, 0.2972, 0.8959], ["O", 0.6797, 0.1676, 0.8327], ["O", 0.7425, 0.5562, 0.9631], ["O", 0.8815, 0.042, 0.8148], ["N", 0.0259, 0.635, 0.5099], ["O", 0.5398, 0.1599, 0.8957], ["Si", 0.3975, 0.0694, 0.5856], ["Si", 0.4492, 0.3028, 0.629], ["N", 0.3388, 0.4167, 0.6216], ["N", 0.8093, 0.6973, 0.6453], ["Si", 0.7429, 0.8414, 0.7593], ["O", 0.0463, 0.0003, 0.7528], ["Si", 0.0668, 0.2976, 0.711], ["O", 0.82, 0.673, 0.8331], ["Si", 0.795, 0.3524, 0.5028], ["N", 0.5647, 0.1512, 0.9767], ["O", 0.8529, 0.513, 0.8858], ["O", 0.038, 0.5381, 0.7736], ["Si", 0.3113, 0.6836, 0.8398], ["O", 0.9443, 0.4794, 0.5669], ["Si", 0.5085, 0.0813, 0.9365], ["O", 0.8368, 0.699, 0.4516], ["Si", 0.9124, 0.503, 0.749], ["Si", 0.0032, 0.7691, 0.5368], ["O", 0.0472, 0.5616, 0.8514], ["O", 0.6014, 0.5505, 0.8204], ["O", 0.3111, 0.3682, 0.5409], ["Si", 0.7247, 0.6063, 0.8023], ["Si", 0.7971, 0.924, 0.5341], ["O", 0.3749, 0.7878, 0.8106], ["O", 0.4848, 0.7585, 0.5037], ["O", 0.9764, 0.288, 0.861], ["O", 0.1458, 0.1378, 0.8178], ["O", 0.2193, 0.4855, 0.9539], ["O", 0.167, 0.373, 0.8251], ["Si", 0.9743, 0.9449, 0.7922], ["Si", 0.3053, 0.4764, 0.575], ["O", 0.5775, 0.3619, 0.6433], ["O", 0.9105, 0.2683, 0.4888], ["O", 0.807, 0.501, 0.4983], ["N", 0.4629, 0.9941, 0.5446], ["O", 0.3762, 0.5136, 0.6972], ["O", 0.4748, 0.0025, 0.4617], ["N", 0.0966, 0.9606, 0.9125], ["O", 0.8796, 0.8168, 0.5134], ["O", 0.1375, 0.6343, 0.4153], ["Si", 0.3907, 0.0441, 0.4999], ["N", 0.9152, 0.8969, 0.9812], ["O", 0.6637, 0.9013, 0.517], ["O", 0.9524, 0.37, 0.7315], ["Si", 0.6347, 0.2495, 0.8722], ["Si", 0.9219, 0.6299, 0.8647], ["O", 0.3979, 0.5933, 0.5677], ["N", 0.6227, 0.5863, 0.6855], ["Si", 0.491, 0.6581, 0.5995], ["Si", 0.7328, 0.0318, 0.8209], ["O", 0.2204, 0.7513, 0.8732], ["N", 0.3591, 0.7752, 0.4337], ["Si", 0.1189, 0.2507, 0.8493], ["O", 0.9945, 0.209, 0.6794], ["Si", 0.2226, 0.2846, 0.5083], ["Si", 0.9645, 0.9991, 0.9412], ["O", 0.8359, 0.9953, 0.9154], ["O", 0.7998, 0.4934, 0.7816], ["Si", 0.9549, 0.9917, 0.5758], ["Si", 0.8592, 0.3796, 0.5886], ["Si", 0.5344, 0.8575, 0.5373], ["O", 0.2389, 0.5994, 0.8074], ["O", 0.3516, 0.1842, 0.5026], ["O", 0.3946, 0.3575, 0.9863], ["O", 0.8643, 0.6046, 0.7174], ["O", 0.5888, 0.9533, 0.9288], ["Si", 0.5343, 0.5153, 0.8617], ["Si", 0.0325, 0.1847, 0.6329], ["Si", 0.659, 0.6478, 0.936], ["Si", 0.7548, 0.6783, 0.691], ["N", 0.0241, 0.6467, 0.9619], ["O", 0.2558, 0.0614, 0.5718], ["Si", 0.2115, 0.0007, 0.8194], ["Si", 0.4623, 0.64, 0.6913], ["N", 0.1152, 0.1562, 0.5189], ["Si", 0.3626, 0.8319, 0.763], ["Si", 0.2927, 0.1249, 0.66], ["O", 0.6073, 0.5664, 0.6024], ["Si", 0.7126, 0.9121, 0.9049], ["N", 0.8248, 0.9021, 0.5856], ["O", 0.9859, 0.1412, 0.9598], ["O", 0.394, 0.8639, 0.9895], ["N", 0.5972, 0.6582, 0.4297], ["Si", 0.8608, 0.768, 0.6083], ["O", 0.966, 0.494, 0.4444], ["Si", 0.6542, 0.4905, 0.6417], ["Si", 0.4638, 0.6945, 0.4606], ["O", 0.5444, 0.6925, 0.9631], ["Si", 0.0757, 0.5161, 0.9484], ["O", 0.1621, 0.3948, 0.6898], ["O", 0.6283, 0.1288, 0.4208], ["O", 0.865, 0.3553, 0.9891], ["O", 0.0049, 0.4015, 0.9278], ["Si", 0.1222, 0.5112, 0.8125], ["N", 0.0879, 0.9013, 0.8263], ["O", 0.7891, 0.4348, 0.628], ["N", 0.2807, 0.9745, 0.7717], ["O", 0.9745, 0.7161, 0.5827], ["O", 0.4618, 0.2049, 0.5919], ["N", 0.0732, 0.9087, 0.5502], ["O", 0.9555, 0.2738, 0.6035], ["O", 0.7314, 0.7676, 0.918], ["O", 0.6825, 0.9672, 0.7787], ["Si", 0.0669, 0.5072, 0.5406], ["Si", 0.304, 0.4032, 0.6732], ["Si", 0.9078, 0.5909, 0.4773], ["O", 0.7331, 0.8165, 0.7114], ["O", 0.4291, 0.5435, 0.4565], ["O", 0.4344, 0.6863, 0.6441], ["O", 0.1075, 0.394, 0.5131], ["N", 0.4178, 0.7506, 0.7264], ["O", 0.4032, 0.5883, 0.8627], ["O", 0.2885, 0.0005, 0.8619], ["O", 0.1716, 0.5431, 0.5731], ["O", 0.9738, 0.757, 0.8848], ["Si", 0.971, 0.1383, 0.5008], ["O", 0.8865, 0.8388, 0.7739], ["Si", 0.2293, 0.0586, 0.9042], ["O", 0.3804, 0.0312, 0.6336], ["O", 0.5423, 0.7856, 0.5796], ["Si", 0.1777, 0.0593, 0.739], ["O", 0.1804, 0.187, 0.6333], ["O", 0.7687, 0.3294, 0.5512], ["Si", 0.1759, 0.0165, 0.5335], ["O", 0.6973, 0.9333, 0.8566], ["O", 0.5454, 0.3665, 0.8627], ["O", 0.2217, 0.3001, 0.4566], ["O", 0.9795, 0.0499, 0.4594], ["Si", 0.895, 0.3705, 0.8925], ["O", 0.6072, 0.5668, 0.9], ["N", 0.8788, 0.0607, 0.5348], ["O", 0.997, 0.0477, 0.618], ["N", 0.3744, 0.2538, 0.6735], ["O", 0.1514, 0.2089, 0.74], ["Si", 0.0955, 0.8394, 0.8747], ["O", 0.1854, 0.1997, 0.8911]]}, "definitions": "The barrier for holes is the channel's valence edge less the insulator's, and that for electrons is the insulator's conduction edge less the channel's. By our own rule, the glass's valence edge passes over one filled level for every 20 anions, which in oxides usually puts it 0.2 to 0.7 eV under the highest, and with nitrogen can put it further. Its conduction edge passes over up to as many empty levels that are spread over fewer than ten atoms.", "notes_on_the_results": {"why_null": "Most of this design's stacks have no gap, so charge can cross their interfaces and pin the line-up. The mean barriers are left null, as are those of each stack with no gap."}, "run_times": ["r²SCAN and HSE06 on the channel's crystal in our DFT code (8 atoms): 26 s on 16 vCPUs (Intel Xeon).", "melt, quench and vibrations of the glass with PET-MAD, 6 runs (121 atoms): 1,526 to 1,768 s each on 4 vCPUs (Intel Xeon).", "r²SCAN relaxation of the glass in our DFT code, 6 runs (121 atoms): 119 to 493 s each on 16 vCPUs (AMD EPYC, Intel Xeon).", "levels of the glass in our DFT code, once with HSE06 and twice with dielectric-dependent PBE0, 6 runs (121 atoms): 172 to 542 s each on 16 vCPUs (AMD EPYC, Intel Xeon).", "melt and quench of the insulator on the channel with PET-MAD, 10 runs (235 atoms): 713 to 1,430 s each on 16 vCPUs (AMD EPYC, Intel Xeon).", "r²SCAN relaxation of the stack in our DFT code, 10 runs (235 atoms): 119 to 239 s each on 16 vCPUs (AMD EPYC, Intel Xeon)."]}